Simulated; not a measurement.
{"formula": "K4TlLa3S8", "space_group": "R-3m", "property": "refractive index and optical absorption", "method": {"name": "r²SCAN+rVV10 by independent particles, moved to HSE06's gap, without excitons, local fields, phonons or spin–orbit coupling", "program": "dft", "known_error": "In our tests on 54 crystals with direct gaps over 1.2 eV, it missed the refractive index measured below the gap by 3% on average, while Abbe numbers were about a quarter too high, and absorption near the edge was often only half the measured."}, "notes": ["If p, d or f levels of Tl form a band edge, spin–orbit coupling mixes them, which can brighten a weak or forbidden transition, though not one that parity forbids, and can shrink the spread between polarisations. r²SCAN+rVV10 misplaces the f levels of La, so the transitions from or to them are unreliable.", "The onsets share the error of HSE06's gap. In our tests on 150 semiconductors to which it gave 1 to 4 eV, HSE06 missed the measured gap by 0.3 eV on average, and was up to about 1 eV too narrow in ionic ones.", "The remaining notes are on the crystal's structure and ground state.", "Without spin–orbit coupling, a narrow gap in r²SCAN+rVV10 of a compound of Sb, Te, Hg or Tl can be too wide as well as too narrow."], "values": {"refractive_index_at_long_wavelengths": 2.33, "electronic_permittivity": 5.43, "refractive_index_at_589_nm": 2.45, "refractive_index_at_589_nm_by_polarisation": {"across c": 2.52, "along c": 2.33}, "birefringence_at_long_wavelengths": 0.195, "birefringence_at_589_nm": 0.191, "abbe_number": null, "onset_of_direct_absorption_at_1_per_μm_eV": 1.33, "onset_above_band_gap_eV": 0.1, "onset_of_direct_absorption_at_10_per_μm_eV": 2.47, "direct_absorption_at_589_nm_per_μm": 6.2, "efficiency_of_an_ideal_solar_cell_0.5_μm_thick_by_direct_absorption_percent": 29.2}, "structure": {"cell": {"a": 8.396, "c": 21.927}, "sites": [["K", "3a", 0, 0, 0], ["K", "9e", 0.5, 0, 0], ["Tl", "3b", 0, 0, 0.5], ["La", "9d", 0.5, 0, 0.5], ["S", "6c", 0, 0, 0.2376], ["S", "18h", 0.1621, 0.8379, 0.5708]], "relaxed_in": "r²SCAN+rVV10", "starting_structure": "a calculated one from the Alexandria database"}, "ground_state": {"method": "r²SCAN+rVV10", "program": "dft", "energy_above_hull_meV_per_atom": 47, "magnetic_order": "none"}, "notes_on_the_results": {"notes": ["Every transition is moved up by 0.51 eV, which makes the least direct gap 1.25 eV, as in HSE06. That is also its band gap, to within 0.02 eV. The calculated cell is nearly 4 copies of a smaller one, whose bands it folds together, so the least direct gap here may be an indirect gap of that smaller cell.", "The transition across r²SCAN+rVV10's least direct gap, at Γ in this cell's folded zone, is weak: its Kane energy 2|p|²/m is 0.56 eV, as a mean over polarisations (0.84 across c and 0.00 along c). That is summed over the 2 transitions within about 0.03 eV of the lowest. The first transition at that point whose mean Kane energy is 1 eV or more lies 1.73 eV higher.", "Some polarisation reaches 1 per μm at 1.29 eV, and at 1.51 eV all of them do, a spread of 0.22 eV. By axis, it is first reached at 1.29 eV across c and 1.51 eV along c.", "Up to 8 eV, the mean ε₂, smoothed by 0.1 eV, has 5 peaks, of which the lowest in energy and the most prominent are 2.0 at 2.5 eV, 5.3 at 4.3 eV, 4.9 at 5.2 eV and 7.5 at 7.3 eV.", "Light of 589 nm lies above the direct gap, so the index there is the real part of a complex one, which we haven't tested and which can change fast with the wavelength. The mean index doesn't rise from 656 nm to 486, where it is 2.50 and 2.44, so it has no Abbe number.", "Sunlight (AM1.5G) offers 38.4 mA/cm² above the band gap of 1.23 eV, of which a film 500 nm thick on a mirror, with no reflection at its front, absorbs 34.0. With only the radiative loss of a perfect absorber with that gap, a film's efficiency would be 29.2%."]}, "run_times": {"this_property": ["HSE06 single point with band energies (16 atoms, 50 k-points, bands at 3 k-points): 62 s on 16 vCPUs (Intel Xeon).", "r²SCAN+rVV10 single point with independent-particle optics (16 atoms, 108 k-points, 181 bands, k·p interpolation between the k-points): 80 s on 4 vCPUs (Intel Xeon).", "r²SCAN+rVV10 single point with independent-particle optics (16 atoms, 108 k-points, 1 k-point for the optics, 61 empty bands): 20 s on 16 vCPUs (Intel Xeon).", "Together these used 27 vCPU-minutes."]}}